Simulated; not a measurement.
{"subject": "Diffusion of one Ag adatom on Cu(111)", "series": ["Adatoms on Cu(111), in which the adatom changes", "Ag adatoms on metals' close-packed faces, in which the substrate's metal changes"], "substrate": "The cell has Cu₆₄ and one adatom, in 10.07 × 10.07 Å at 60°, and is 21.7 Å high. It was cut from the fcc crystal (a = 3.561 Å in r²SCAN+rVV10), with close-packed rows along x, and its lowest 32 atoms are held. The clean slab was relaxed in each semilocal method, also from one random shake, which found nothing lower by over 0.02 eV. No other reconstruction was tried, whatever the real face does.", "method": {"r²SCAN+rVV10": "Plane-wave PAW in the DFT code, with a cutoff of 450 eV (the middle of a smooth one), 3 × 3 k-points centred on Γ, Gaussian smearing of 0.15 eV extrapolated to zero, and a dipole correction. Sites and saddles were run without spin, unless a test of each found a lower magnetic state. Each site and saddle is converged to 0.03 eV/Å on DFT's own forces, and each saddle's DFT curvature along its path is negative or nearly zero, unless a doubt says otherwise. Forces had an SCF tolerance of 1e-6 eV an atom, which is looser than the default. Each energy had the default, and the program's search for lower electronic states.", "PBEsol": "Converged in the same way at its own lattice constant (+0.1%), with a cutoff of 420 eV. Its points began at r²SCAN+rVV10's, and it had no search of its own for other sites or paths.", "RPBE": "Converged in the same way at its own lattice constant (+3.2%), with a cutoff of 420 eV. Its points began at r²SCAN+rVV10's, and it had no search of its own for other sites or paths.", "search": "The learned potential PET-MAD-S v1.6.0, corrected to this case's 9 r²SCAN+rVV10 points, proposed the structures. From 6 unlike places it found 2 sites and traced 1 path between sites, and 4 exchanges with one surface atom, of which DFT followed the lowest if it came within about 0.6 eV of the hops. Every energy here is DFT's, but which sites a saddle joins, and the stability of each point in other directions, rest on that corrected potential. An exchange that DFT didn't follow can still end far below the adatom's lowest site.", "left_out": "The energies have no zero-point or thermal part, and no spin–orbit coupling. The cell is neutral, and the surface has no defects but those named."}, "known_errors": ["Against 87 measured barriers on flat faces, mostly of metals, r²SCAN+rVV10's median error is 26% (0.08 eV), more often too high than too low, which misses our mark of 20%. Between cases that share an adatom or a substrate and differ by over 0.1 eV, it has the right order in 169 of 186 pairs, with a mean error of 47% of the mean difference. The measurements have errors too, and those of different laboratories sometimes differ severalfold. On the 67 that all three have, the median errors are 25% in r²SCAN+rVV10, 26% in PBEsol and 19% in RPBE.", "Against 26 measured adsorption energies of metal atoms, nearly all on metals, r²SCAN+rVV10's median error is 26% (0.53 eV; always guessing the measured median gives 15%), and it binds too strongly in 21. That misses our mark of 10%.", "A harder search from other starts, begun on another potential, was made for 24 random cases of this sort. It changed none of 31 barriers by over 0.03 eV, and 2 more had a value in only one of the searches. Rearranged structures are only met by chance, and it met one over 0.1 eV below the usual search's lowest in 1 of those cases. In one its lowest site was 1.6 eV (20%) higher.", "In 15 random cases on flat metals, two more layers with a finer k-mesh and more vacuum changed barriers by a mean of 0.01 eV (2% of their mean size) and at most 0.03 eV, and adsorption energies by a mean of 0.04 eV (1% or less of their mean size) and at most 0.14 eV. In 1 case the larger cell gave no barrier. In one more the two cells' lowest sites were unlike structures, 2.8 eV apart.", "In 11 random cases on flat metals, a wider cell changed barriers by a mean of 0.01 eV (3% of their mean size) and at most 0.07 eV, and adsorption energies by a mean of 0.04 eV (1% of their mean size) and at most 0.11 eV. In one more the two cells' lowest sites were unlike structures, 1.1 eV apart."], "meanings": "An adsorption energy is from the clean slab and the free atom, and is negative where the atom binds. A barrier for hopping is the highest saddle on the lowest route that was found from the adatom's lowest site to a copy of it, less that site's energy. A structure counts as rearranged, and not as a site, if an atom of the slab has left its place, or if the adatom lies over 2 Å below where it would touch the slab from above (by covalent radii).", "energies_eV": {"barrier for hopping, in the easiest direction": {"r²SCAN+rVV10": 0.043, "PBEsol": 0.044, "RPBE": 0.037}, "adsorption energy": {"r²SCAN+rVV10": -2.726, "PBEsol": -2.623, "RPBE": -1.846}}, "agreement_between_methods": ["The barrier for hopping spans 0.007 eV among these 3 methods, or 17% of their mean size.", "The adsorption energy spans 0.880 eV among these 3 methods, or 37% of their mean size.", "They agree on the sign of each energy that more than one of them gives."], "rates_per_second": {"about": "At 25, 100, 250 and 400 °C, for crossing one copy of that saddle from the site that its barrier counts from, by transition-state theory with no tunnelling or recrossing. Every method takes r²SCAN+rVV10's prefactors, which treat the adatom alone, on a held slab, as a quantum harmonic oscillator. The prefactors haven't been checked against measurements, and an error of 0.1 eV in a barrier changes a rate 49-fold at 25 °C and 5.6-fold at 400 °C.", "hopping, in the easiest direction": {"prefactor": "1.2e12, 1.2e12, 1.2e12, 1.2e12 (from vibrations of 1.7, 1.7 and 4.1 THz at the site, and 2.2 and 4.2 THz across the saddle)", "note": "The barrier is under 3 kT from 25 °C in r²SCAN+rVV10, PBEsol and RPBE. The motion is then no longer by separate hops, and the rate is only a scale.", "r²SCAN+rVV10": "2.3e11, 3.2e11, 4.7e11, 5.9e11", "PBEsol": "2.2e11, 3.1e11, 4.6e11, 5.8e11", "RPBE": "2.9e11, 3.9e11, 5.4e11, 6.5e11", "fastest_over_slowest": "1.3, 1.2, 1.2, 1.1"}}, "routes_in_r²SCAN+rVV10": {"barrier for hopping, in the easiest direction": "Routes of this height span the whole plane. On the corrected potential one of them has 2 moves, of 1.5 and 1.5 Å, and advances by (2.5, 0.0) Å."}, "sites_and_saddles_in_r²SCAN+rVV10": {"lowest site": {"place": "an fcc hollow (above no atom of the second layer)", "nearest_neighbours_A": "3 Cu at 2.54", "height_over_the_clean_slab's_outermost_atom_A": 2.05, "most_displaced_atom_of_the_slab": "Cu, by 0.03 Å", "adatom's_Bader_charge_e": 0.02, "adatom's_Hirshfeld_moment_muB": 0.0, "change_in_the_work_function_eV": -0.53, "atoms_around_the_adatom_A": "Ag 0.00 0.00 0.00; Cu 0.00 1.48 -2.06; Cu 1.28 -0.74 -2.06; Cu -1.28 -0.74 -2.06; Cu 2.51 1.45 -2.03; Cu -2.51 1.45 -2.03; Cu 0.00 -2.90 -2.03"}, "saddle of the hop": {"energy_over_the_lowest_site_eV": 0.043, "place": "a bridge", "nearest_neighbours_A": "2 Cu at 2.48, 1 Cu at 2.90, 1 Cu at 2.93", "height_over_the_clean_slab's_outermost_atom_A": 2.04, "most_displaced_atom_of_the_slab": "Cu, by 0.08 Å", "adatom's_Bader_charge_e": 0.03, "adatom's_Hirshfeld_moment_muB": 0.0, "change_in_the_work_function_eV": -0.53, "adatom's_rough_share_of_the_motion_along_the_path": 0.99, "atoms_around_the_adatom_A": "Ag 0.00 0.00 0.00; Cu -0.67 1.13 -2.11; Cu 0.64 -1.15 -2.10; Cu 1.84 1.06 -1.98; Cu -1.87 -1.08 -1.98; Cu 0.61 3.27 -2.04; Cu 3.14 -1.11 -2.04; Cu -3.17 1.08 -2.04; Cu -0.65 -3.29 -2.04; Cu 0.61 0.35 -4.10"}, "other site 1": {"energy_over_the_lowest_site_eV": 0.008, "place": "an hcp hollow (above an atom of the second layer)", "nearest_neighbours_A": "3 Cu at 2.54", "height_over_the_clean_slab's_outermost_atom_A": 2.06, "most_displaced_atom_of_the_slab": "Cu, by 0.03 Å", "adatom's_Bader_charge_e": 0.03, "adatom's_Hirshfeld_moment_muB": 0.0, "change_in_the_work_function_eV": -0.54, "atoms_around_the_adatom_A": "Ag 0.00 0.00 0.00; Cu -1.28 0.74 -2.07; Cu 0.00 -1.48 -2.07; Cu 1.28 0.74 -2.07; Cu -2.51 -1.45 -2.04; Cu 2.52 -1.45 -2.04; Cu 0.00 2.90 -2.04; Cu 0.00 0.00 -4.11"}}, "clean_surface": {"work_function_eV": {"r²SCAN+rVV10": 4.93, "PBEsol": 4.93, "RPBE": 4.6}, "top_layer's_d_band_centre_from_the_Fermi_level_eV": {"r²SCAN+rVV10": {"Cu": -2.63}}}, "free_atom": {"moment_muB": {"r²SCAN+rVV10": 1.0, "PBEsol": 1.0, "RPBE": 1.0}}, "run_times": ["r²SCAN+rVV10 relaxation of a bulk metal in the DFT code (1 atoms): 8 s on 8 vCPUs (AMD EPYC).", "r²SCAN+rVV10 relaxation of a clean slab (64 atoms): 268 s on 16 vCPUs (AMD EPYC).", "search for sites and paths on the learned potential PET-MAD-S v1.6.0 (65 atoms): 191 s on 8 vCPUs (AMD EPYC).", "r²SCAN+rVV10 single points that steer the search in the DFT code, 2 runs (65 atoms): 34 to 400 s each on 16 vCPUs (AMD EPYC, Intel Xeon).", "search for sites and paths on the learned potential PET-MAD-S v1.6.0, corrected to the DFT points so far, 2 runs (65 atoms): 170 to 271 s each on 8 vCPUs (AMD EPYC, Intel Xeon).", "r²SCAN+rVV10 points that settle a minimum, and its search for lower states, in the DFT code, 2 runs (65 atoms): 546 to 603 s each on 16 vCPUs (Intel Xeon).", "r²SCAN+rVV10 points that settle a saddle, and its search for lower states, in the DFT code (65 atoms): 624 s on 16 vCPUs (Intel Xeon).", "r²SCAN+rVV10 single point of a clean slab, with the search for lower states, in the DFT code (64 atoms): 239 s on 16 vCPUs (AMD EPYC).", "r²SCAN+rVV10 states of a free atom in the DFT code (1 atoms): 28 s on 8 vCPUs (AMD EPYC).", "r²SCAN+rVV10 single points for the adatom's vibrations in the DFT code, 2 runs (65 atoms): 194 to 330 s each on 16 vCPUs (Intel Xeon, Intel Xeon Platinum 8488C).", "PBEsol relaxation of a bulk metal in the DFT code (1 atoms): 7 s on 8 vCPUs (AMD EPYC).", "PBEsol relaxation of a clean slab, 2 runs (64 atoms): 11 to 136 s each on 16 vCPUs (AMD EPYC).", "PBEsol single point of a clean slab, with the search for lower states, in the DFT code (64 atoms): 141 s on 16 vCPUs (AMD EPYC).", "PBEsol states of a free atom in the DFT code (1 atoms): 9 s on 8 vCPUs (AMD EPYC).", "PBEsol points that settle a minimum, and its search for lower states, in the DFT code, 2 runs (65 atoms): 170 to 220 s each on 16 vCPUs (Intel Xeon).", "PBEsol points that settle a saddle, and its search for lower states, in the DFT code (65 atoms): 264 s on 16 vCPUs (Intel Xeon 6975P-C).", "RPBE relaxation of a bulk metal in the DFT code (1 atoms): 6 s on 8 vCPUs (AMD EPYC).", "RPBE relaxation of a clean slab, 2 runs (64 atoms): 14 to 157 s each on 16 vCPUs (AMD EPYC).", "RPBE single point of a clean slab, with the search for lower states, in the DFT code (64 atoms): 157 s on 16 vCPUs (AMD EPYC).", "RPBE states of a free atom in the DFT code (1 atoms): 10 s on 8 vCPUs (AMD EPYC).", "RPBE points that settle a minimum, and its search for lower states, in the DFT code, 2 runs (65 atoms): 212 to 273 s each on 16 vCPUs (AMD EPYC, Intel Xeon).", "RPBE points that settle a saddle, and its search for lower states, in the DFT code (65 atoms): 260 s on 16 vCPUs (AMD EPYC)."]}